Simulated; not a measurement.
{"formula": "RbAgMnSe2", "space_group": "Cmme", "property": "band gap", "method": {"name": "HSE06, without phonons or spin–orbit coupling", "program": "dft", "known_error": "In our tests on eight chalcogenides of divalent manganese, HSE06 missed the measured gap by 0.3 eV on average, and was about 1 eV too narrow in the one oxide."}, "notes": ["Whether the gap is direct is judged in the zone of the magnetic cell, which is twice as large as the crystal's primitive cell and folds its bands.", "Excitations within a partly filled d shell can absorb light far below this gap.", "The remaining notes are on the crystal's structure and ground state.", "r²SCAN+rVV10 can choose the wrong magnetic order, or give one to a crystal that really has none."], "structure": {"cell": {"a": 5.983, "b": 14.194, "c": 6.275}, "sites": [["Rb", "4g", 0, 0.25, 0.2306], ["Ag", "4c", 0, 0, 0], ["Mn", "4b", 0.25, 0, 0.5], ["Se", "8m", 0, 0.1139, 0.7016]], "relaxed_in": "r²SCAN+rVV10", "starting_structure": "a calculated one from the Alexandria database"}, "values": {"band_gap_eV": 2.69, "gap_type": "direct", "least_direct_gap_eV": 2.69}, "ground_state": {"method": "r²SCAN+rVV10", "program": "dft", "energy_above_hull_meV_per_atom": 10, "band_gap_eV": 2.12, "magnetic_order": "antiferromagnetic"}, "run_times": {"this_property": ["HSE06 single point with band energies (20 atoms, 24 k-points, bands at 6 k-points, spin-polarised): 2.0 min on 32 vCPUs (Intel Xeon)."]}}